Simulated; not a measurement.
{"formula": "CaAg4Cl6", "space_group": "Cm", "property": "relaxed structure and formation energy", "method": {"name": "r²SCAN+rVV10", "program": "dft"}, "notes": ["A learned potential took the relaxation's first steps, and DFT finished it. No distortion of lower symmetry was looked for, except any that an order of spins or orbitals brings, so the crystal may be unstable against one.", "The hull is built from a list of measured and predicted phases of these elements, in the same method. Most of those were relaxed by a learned potential and then loosely by DFT, which in a few left the potential's cell as it was.", "In our tests the cohesive energies of 22 transition metals missed by 0.4 eV per atom on average, and a compound carries its elements' errors in proportion.", "A label such as Ag1 counts that element's sites, in the structure's order.", "The formation energy is relative to fcc Ag, fcc Ca and Cl₂ molecules.", "Our list of phases has no other structure of this formula, so none was compared.", "r²SCAN+rVV10 puts Cu's and Ag's filled d levels too high, so such a compound's gap is typically 1 to 2 eV too narrow, and can close."], "caution": "Some of these results are doubtful; see the notes after them.", "values": {"formation_energy_eV_per_atom": -1.184, "energy_above_hull_meV_per_atom": 71, "cohesive_energy_eV_per_atom": 3.25, "band_gap_eV": 2.19, "gap_is_direct": true, "least_direct_gap_eV": 2.19, "density_g_per_cm3": 4.53, "volume_Å3_per_atom": 22.78, "magnetic_order": "none", "dimensions_of_bonding": 3, "is_polar": true, "nearest_neighbours_Å": {"Ag–Cl": 2.55, "Ca–Cl": 2.75}, "neighbours": {"Ag1": "6 Cl at 2.65 to 2.87 Å [AgCl₆ trigonal prism]", "Ag2": "6 Cl at 2.57 to 3.03 Å [AgCl₆ trigonal prism]", "Ag3": "6 Cl at 2.55 to 3.10 Å and 1 Ag at 3.19 Å [AgCl₆ trigonal prism]", "Ca": "6 Cl (4 at 2.75 and 2 at 2.76 Å) [CaCl₆ trigonal prism]", "Cl1 and Cl2": "6 Ag at 2.57 to 3.03 Å", "Cl3": "2 Ag at 2.55 and 3.10 Å and 2 Ca at 2.75 Å", "Cl4": "4 Ag at 2.68 to 2.93 Å and 1 Ca at 2.76 Å"}, "shortest_distances_of_other_pairs_Å": {"Ag–Ca": 3.72}, "lowest_mixture_of_other_formulas": [{"formula": "AgCl", "space_group": "Fm-3m", "share_of_atoms": 0.727, "formation_energy_eV_per_atom": -0.673, "structure_is_from": "the Materials Project"}, {"formula": "CaCl2", "space_group": "Pbca", "share_of_atoms": 0.273, "formation_energy_eV_per_atom": -2.808, "structure_is_by_analogy": true}], "energy_above_that_mixture_meV_per_atom": 71}, "structure": {"cell": {"a": 7.183, "b": 7.105, "c": 9.946, "beta": 99.07}, "sites": [["Ag", "2a", 0, 0, 0], ["Ag", "2a", 0.5053, 0, -0.0077], ["Ag", "4b", -0.0594, 0.2752, 0.6645], ["Ca", "2a", 0.8038, 0, 0.3342], ["Cl", "2a", 0.2335, 0, 0.7912], ["Cl", "2a", 0.7517, 0, 0.7721], ["Cl", "4b", 0.0828, 0.2453, 0.446], ["Cl", "4b", 0.2602, 0.2554, 0.1158]], "relaxed_in": "r²SCAN+rVV10", "before_relaxation": {"source": "a calculated one from the Alexandria database", "space_group": "Cm", "cell": {"a": 7.48, "b": 7.249, "c": 10.418, "beta": 100.52}, "sites": [["Ag", "2a", 0, 0, 0], ["Ag", "2a", 0.4742, 0, 0.0004], ["Ag", "4b", 0.1513, 0.2542, 0.6574], ["Ca", "2a", 0.8178, 0, 0.3165], ["Cl", "2a", 0.4224, 0, 0.7489], ["Cl", "2a", 0.9275, 0, 0.747], ["Cl", "4b", 0.0907, 0.2501, 0.4076], ["Cl", "4b", 0.2608, 0.2621, 0.0915]]}}, "notes_on_the_results": {"notes": ["The crystal's relaxation moved far from the starting structure.", "Through its 6 Cl, each Ag shares faces with 2 Ag, edges with 4 Ag and 1 Ca, and corners with 8 Ag (Ag–Cl–Ag 127 to 142°) and 2 Ca. Through its 6 Cl, Ca shares edges with 4 Ag, and corners with 8 Ag and 4 Ca (Ca–Cl–Ca 133°).", "The CaCl₂ in the mixture lies 10 meV per atom below a measured form, which is in space group Pnnm (COD 1011280).", "No moments survive from a start with parallel spins.", "The band gap is direct, at Γ."], "on_the_method": {"known_error": "On compounds with a large volume per atom in our tests, it missed measured formation enthalpies by 0.06 eV per atom and volumes by 1.7% on average. Its competing phases and elements may have used any of our builds. Put on one zero, their energies agreed within 0.13 meV per atom in nine of ten, but about one magnetic run in fifty ended in another state."}}, "run_times": {"relaxation_and_ground_state": ["The learned potential PET-MAD, first guess at the structure, which DFT may not use (11 atoms): 14 s on 4 vCPUs (AMD EPYC).", "r²SCAN+rVV10 single point (11 atoms, 36 k-points, spin-polarised): 33 s on 4 vCPUs (Intel Xeon).", "r²SCAN+rVV10 single point (11 atoms, 180 k-points): 14 s on 16 vCPUs (Intel Xeon).", "r²SCAN+rVV10 relaxation (11 atoms, 36 k-points, 11 steps): 25 s on 16 vCPUs (Intel Xeon).", "r²SCAN+rVV10 single point with band energies (11 atoms, 48 k-points, bands at 87 k-points): 20 s on 16 vCPUs (Intel Xeon).", "r²SCAN+rVV10 single point with band energies (11 atoms, 48 k-points, bands at 5 k-points): 11 s on 4 vCPUs (Intel Xeon).", "Together these used 20 vCPU-minutes."]}}